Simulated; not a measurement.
{"material": "amorphous Al₅₄Hf₃₂Ta₁₄ oxide", "nominal_atomic_percent": {"Al": 19.29, "Hf": 11.43, "O": 64.29, "Ta": 5.0}, "how_its_cells_were_made": "The learned potential PET-MAD-S 1.6 cooled 6 melts of about 99 atoms (starting temperature 4000 to 4400 K) at 89 to 96 K/ps, with its pressure corrected to DFT's, to 45% of their starting temperature, and then to 300 K in a few ps. VASP, in r²SCAN+rVV10 without spin, then relaxed each glass's atoms and volume at 0 K. Springs kept the hot anions from pairing. So fast a quench leaves more disorder than a real glass has, and the composition may really crystallise or unmix.", "cell": "Number 4 of 6. One cell's values scatter about the glass's.", "atoms_in_the_cell": {"Al": 19, "Hf": 11, "O": 63, "Ta": 5}, "structure": {"method": "A learned potential's quench, last relaxed in r²SCAN+rVV10 by our DFT code.", "cubic_cell_side_angstrom": 10.339, "positions_angstrom": {"Al": [[6.22, 1.45, 2.2], [5.35, 9.87, 0.19], [5.91, 3.67, 4.34], [8.19, 9.29, 10.27], [9.36, 1.44, 1.94], [5.16, 4.04, 0.35], [8.19, 4.34, 0.39], [8.94, 2.84, 4.85], [4.43, 9.28, 3.13], [7.28, 0.17, 4.38], [7.38, 1.52, 6.83], [7.35, 8.36, 2.74], [1.13, 5.8, 4.17], [3.15, 6.96, 5.93], [7.5, 1.94, 9.86], [2.12, 3.43, 10.34], [0.13, 5.55, 0.84], [5.46, 6.36, 4.04], [8.38, 5.48, 3.38]], "Hf": [[3.18, 3.91, 3.08], [6.0, 6.95, 10.12], [2.99, 7.12, 1.5], [3.52, 5.87, 8.63], [2.65, 0.76, 1.32], [0.09, 0.74, 9.03], [6.31, 4.5, 7.4], [1.79, 3.69, 6.68], [1.16, 1.46, 4.43], [4.41, 1.3, 5.64], [5.36, 8.68, 6.98]], "O": [[8.72, 8.49, 1.52], [3.72, 10.27, 4.41], [7.35, 8.31, 6.9], [1.68, 7.2, 5.09], [2.27, 4.27, 8.81], [4.04, 10.24, 7.3], [5.08, 4.77, 3.07], [0.7, 0.35, 2.34], [3.15, 5.35, 6.67], [2.49, 2.0, 2.96], [7.76, 3.93, 3.97], [4.84, 0.36, 1.81], [4.22, 5.81, 0.42], [5.86, 2.51, 6.82], [1.79, 4.25, 4.63], [6.63, 5.18, 0.53], [3.79, 0.24, 9.94], [0.28, 5.07, 6.99], [0.17, 2.73, 5.69], [2.33, 5.83, 2.86], [7.82, 7.55, 9.66], [6.19, 2.57, 0.8], [8.52, 8.95, 4.21], [1.49, 1.79, 10.31], [0.62, 8.21, 3.08], [4.89, 4.18, 8.89], [4.77, 7.43, 5.41], [9.91, 2.32, 3.38], [5.31, 8.77, 9.07], [6.25, 0.09, 6.06], [7.1, 6.7, 3.36], [5.95, 5.09, 5.48], [3.64, 3.22, 0.98], [0.59, 10.03, 5.14], [2.48, 1.87, 6.08], [9.77, 6.15, 4.23], [6.16, 9.34, 3.61], [4.44, 7.45, 2.93], [8.3, 1.25, 5.33], [6.93, 0.25, 10.24], [9.58, 5.05, 9.7], [8.77, 2.62, 0.68], [8.16, 3.42, 6.58], [8.31, 1.24, 8.35], [2.97, 7.63, 9.76], [7.56, 3.61, 9.06], [5.48, 6.45, 8.12], [1.43, 9.67, 10.28], [6.01, 1.83, 3.93], [1.29, 4.35, 1.17], [7.82, 0.73, 2.58], [9.37, 9.15, 8.88], [10.08, 7.79, 6.67], [9.47, 0.22, 0.51], [3.27, 7.84, 7.43], [0.85, 7.15, 0.83], [6.12, 8.44, 1.14], [9.0, 5.24, 1.76], [0.26, 2.67, 8.23], [1.42, 10.19, 7.86], [2.9, 9.13, 1.93], [4.17, 3.18, 4.72], [8.06, 5.74, 7.63]], "Ta": [[8.66, 7.57, 7.84], [2.88, 9.38, 8.69], [10.23, 8.38, 4.84], [9.39, 4.11, 7.95], [0.28, 8.98, 1.41]]}}, "density": {"method": "The volume that VASP's r²SCAN+rVV10 gave after the learned potential's quench.", "known_error": "It was 4% from the measured density (root mean square) in 45 oxide glasses and dense films.", "g_per_cm3": 6.59}, "thermal_conductivity": {"method": "Calculated by the harmonic theory of Allen and Feldman, in r²SCAN+rVV10 without spin, by our plane-wave PAW DFT code. That relaxed the cell's atoms again at its volume, to 0.003 eV/Å, and found its force constants by perturbation theory, at 500 eV and Γ. They were interpolated to 4×4×4 wavevectors, with the long-ranged forces of the Born charges. A mode's diffusivity sums its couplings to the others by the heat flux, and we gave that sum's delta function a Gaussian's standard deviation of 1.4 meV, which is four spacings of the lower half of the modes. The modes have Bose–Einstein statistics, and the structure is frozen at every temperature. Anharmonicity, the long free paths of sound waves, any electrons' heat and a film's interfaces are left out.", "known_error": "It usually reads low, and it failed its check on films. For about 55 bulk oxide glasses at room temperature, it gave a median 0.8 of the measured value, and 0.65 to 1.1 for eight in ten. About a quarter of those were measured as diffusivities, which we multiplied by our own heat capacities. For 19 oxide and nitride films the median was 0.8 too, but that range was 0.5 to 1.6, and it predicted the changes between one laboratory's films no better than assuming none. In–Zn and In–Ga–Zn oxides read 0.45 to 0.75, and no oxide of Hf or Zr could be checked. Other temperatures are nearly unchecked, and the cold values can be much lower still, as Si₃N₄'s was at 100 K.", "at_300_k_w_per_m_k": 0.95, "along_x_y_and_z_at_300_k_w_per_m_k": [0.91, 1.04, 0.9], "by_temperature_w_per_m_k": {"100 K": 0.383, "150 K": 0.579, "200 K": 0.738, "250 K": 0.859, "300 K": 0.95, "400 K": 1.07, "500 K": 1.14, "600 K": 1.18}}, "dielectric_response": {"method": "Perturbation theory in r²SCAN+rVV10 by our DFT code, on a shifted 2×2×2 mesh, with the ions' part from the harmonic modes at Γ. One soft mode can dominate that part in a cell.", "known_error": "These weren't themselves checked against measurements. In 356 oxide cells both constants were a median 2% above those of a method in VASP, whose static constant erred by about 25% against measured oxides. That one was 1.6 to 1.8 times too high for five of nine films with much La or Zr, and only 0.4 to 0.6 of the four highest measured constants, those of Nb₂O₅, SrTa₂O₆, LaLuO₃ and a bismuth borate.", "electronic_dielectric_constant": 3.74, "static_dielectric_constant": 13.9, "mean_born_charges_e": {"Al": 2.97, "Hf": 4.8, "O": -2.18, "Ta": 5.69}}, "run_times": ["r²SCAN+rVV10 relaxation, perturbation theory with a field and Allen–Feldman sums in our DFT code (98 atoms): 504 s on 16 vCPUs (AMD EPYC)."]}